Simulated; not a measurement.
{"fragment": "F", "formula": "F", "covered_by": "O*, 12 in the cell, or 11.9 a nm²", "face": "Rh(111)", "about": "Part of a network of reactions for the thermal atomic layer deposition of Rh on itself. The slab was cut from the crystal at rev-vdW-DF2's lattice (a = 3.811 Å), and is 6.6 Å thick, with its lowest 50% of atoms held. In rev-vdW-DF2's tests of this slab with Cl, CO and an adatom, a finer k-mesh than the energies' moved an energy of adsorption by up to 0.01 eV (0.6%), a wider cell (where the site was the same) by 0.04 eV (2.1%), and more held layers by 0.06 eV (3.0%), where the percentages are of those energies' mean size. The clean slab has no moment in rev-vdW-DF2, but r²SCAN+rVV10 has a magnetic state that is 3 meV an atom lower, which isn't used.", "method": "Plane-wave PAW DFT in our DFT code. rev-vdW-DF2 made the structures and vibrations, from starts that learned potentials proposed, and r²SCAN+rVV10, optB88-vdW and RPBE are single points on those structures. optB88-vdW is close kin to rev-vdW-DF2, so their agreement shows little. RPBE has no dispersion, so it binds large fragments too weakly, to the slab and to each other. A star marks what is adsorbed. Energies are electronic, with no zero-point energy unless they say so. PET-MAD ran with D3 dispersion. The slab is Rh64, with its lowest 32 atoms held, in a cell of 1.01 nm² by 22.5 Å, with a dipole correction. Its k-mesh is 2×2 shifted for structures and 3×3 shifted for energies, which are extrapolated from a Gaussian smearing of 0.2 eV. Each energy had a search for lower electronic states. rev-vdW-DF2's also tested for a magnet, and the other methods have spin only where it found one. In a bond or a structure the slab's atoms are marked (s) and the layer's (l), and z is from the slab's highest atom under the layer alone. Atoms count as bonded within 1.22 times the sum of their covalent radii plus 0.1 Å, and hollows of different stacking aren't told apart. Wavenumbers are with the slab held still, so by the reduced mass the stretch of a bond to one of its atoms is too low, by up to about half where that atom is much the lighter. The layer is held still too, so the stretch of a heavy atom's bond to one of its light atoms can be several times too low. The layer's copies are spectators, and whatever the equation names is added to them. Every structure has that same count, which stay whole on the slab but are arranged anew, and its energy is taken against the layer alone, as its own search arranged it, which needn't be the lowest way. What is added can squeeze the spectators into the rest of a small cell, which can cost more than on a wide face at this coverage. Only a metal atom that is added, bare or in a complex, may bond to spectators, and not if one of its ligands is their like. Any other bond to one counts as another species, and so as another step. Whether such a layer would form, or last at a process's temperature, isn't tested here.", "the_layer_alone_in_rev-vdW-DF2": {"copies_by_their_bonds": {"O to 3 Rh": 12}}, "known_errors": ["Against 9 binding energies of H, O and small molecules on Ru, Rh and Ir, derived from measurements, the mean absolute error was 0.33 eV (29% of the mean size) in rev-vdW-DF2, 0.49 (43%) in r²SCAN+rVV10, 0.33 (29%) in optB88-vdW and 0.29 (25%) in RPBE. In rev-vdW-DF2, all of them were too strong. RPBE's error is mostly that of NH₃ and two alkanes, which it binds too weakly or not at all. In rev-vdW-DF2, 7 differences between them of over 0.2 eV (0.61 on average) were 25% off, and 100% had the right sign. So rev-vdW-DF2 missed our pass mark (0.2 eV and 25%, with differences under 50% off and 85% right in sign). Trends between faces are barely tested. No measured case had a halogen, a precursor or a large ligand, or was on Mo or a compound.", "That check is of clean faces. Among spectators only two values were checked, water's binding among O on Ru and CO's barrier to burning among O on Rh (with 0.44 of a layer, against the measured 0.5), and the mean absolute error was 0.18 eV (20% of the mean size) in rev-vdW-DF2, 0.33 (37%) in r²SCAN+rVV10, 0.18 (21%) in optB88-vdW and 0.27 (30%) in RPBE. These are too few for a pass.", "A lower arrangement may exist. A fragment that is no step's reactant has seldom had such a start.", "Of 161 random states and tops on covered faces, a search twice as long from another seed found one lower by over 0.1 eV for 29 (18%), by 1.12 eV at most, and only a higher one for 25. It found one for 1 of the 2 that had none.", "In 14 random cases with no spin in the narrower cells, VASP's r²SCAN+rVV10 gave the saddles' heights over their two ends within 0.008 eV of this program's on average (1.0% of their mean size), and 0.04 eV at worst."], "search": "The learned potential PET-MAD relaxed 72 starts, and then 32 changes to the lowest. Another learned potential relaxed the lowest again. DFT relaxed 5 of the proposed structures.", "reaction": "F(g) → F*", "its_energy_eV": {"covered": {"rev-vdW-DF2": -3.24, "r²SCAN+rVV10": -3.12, "optB88-vdW": -3.23, "RPBE": -2.8, "range": "0.44 eV, 14% of their mean size (0.12 eV without RPBE)", "signs": "agree"}, "clean": {"rev-vdW-DF2": -3.77, "r²SCAN+rVV10": -3.75, "optB88-vdW": -3.74, "RPBE": -3.23}}, "rise_from_the_clean_face_eV": {"rev-vdW-DF2": 0.53, "r²SCAN+rVV10": 0.62, "optB88-vdW": 0.51, "RPBE": 0.42, "range": "0.20 eV, 38% of their mean size (0.11 eV without RPBE)", "signs": "agree"}, "in_rev-vdW-DF2": {"bonded": "F to 1 Rh", "bonded_on_the_clean_face": "F to 3 Rh", "bonds_to_the_slab_Å": {"F1–Rh(s)": [1.93]}, "bader_charge_e": -0.53, "work_function_eV": {"the_layer_alone": 6.73, "with_it": 7.0}, "wavenumbers_cm-1": "129 132 498", "to_the_nearest_spectators_Å": ["F1–O(l) 2.99", "F1–O(l) 2.99", "F1–O(l) 3.02"], "structure_Å": "F1 0.00 0.00 1.75; Rh(s) 0.05 0.03 -0.18; O(l) -0.03 -2.93 1.14; O(l) -2.54 1.44 1.14; O(l) 2.57 1.48 1.17"}, "run_times": ["a search for a fragment's layers with the learned potential PET-MAD (84 atoms): 712 s on 16 vCPUs (AMD EPYC).", "anneals by molecular dynamics, and relaxations with a learned potential, and not DFT (76 atoms): 110 s on one shared H100.", "relaxations with a learned potential, and not DFT, 2 runs (76 to 77 atoms): 1 s each on one shared H100.", "rev-vdW-DF2 relaxation of a slab in our DFT code, 10 runs (76 to 77 atoms): 27 to 179 s each on 16 vCPUs (AMD EPYC, Intel Xeon).", "rev-vdW-DF2 single point on a slab in our DFT code, with a search for lower electronic states, 3 runs (76 to 77 atoms): 16 to 585 s each on 16 vCPUs (AMD EPYC, Intel Xeon).", "a search for a fragment's poses with the learned potential PET-MAD (65 atoms): 36 s on 16 vCPUs (AMD EPYC).", "a search for a fragment's poses among spectators with the learned potential PET-MAD (77 atoms): 145 s on 16 vCPUs (AMD EPYC).", "r²SCAN+rVV10 single point on a slab in our DFT code, with a search for lower electronic states, 2 runs (76 to 77 atoms): 114 to 167 s each on 16 vCPUs (AMD EPYC, Intel Xeon).", "optB88-vdW single point on a slab in our DFT code, with a search for lower electronic states, 2 runs (76 to 77 atoms): 37 to 150 s each on 16 vCPUs (AMD EPYC).", "RPBE single point on a slab in our DFT code, with a search for lower electronic states, 2 runs (76 to 77 atoms): 30 to 35 s each on 16 vCPUs (AMD EPYC).", "rev-vdW-DF2 force constants of an adsorbate by finite differences in our DFT code (77 atoms): 177 s on 16 vCPUs (AMD EPYC)."]}